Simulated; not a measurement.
{"formula": "InP", "space_group": "P6_3mc", "property": "infrared spectrum", "method": {"name": "r²SCAN+rVV10, from the harmonic vibrations at Γ and the Born charges, with the response to a field in r²SCAN", "program": "dft", "known_error": "In our tests of r²SCAN on 200 measured infrared and Raman lines of 41 crystals, half of the frequencies were within 1.6% and nine in ten within 7%, soft ones worst, but no intensity was compared with a measurement."}, "notes": ["By symmetry, the optical modes are 2E2, seen in Raman spectra alone; A1 + E1, seen in both Raman and infrared spectra; and 2B1, seen in neither.", "The lines are at their harmonic, transverse frequencies. Stability away from Γ wasn't calculated. Intensities are areas, averaged over directions and for a mole of the formula as it's written. A relative one has the largest as 100, and is null where symmetry forbids the line. Brackets give the direction of the field that is absorbed. Only the main shares of the kinetic energy are given. A line with no motion named may still stretch bonds.", "The remaining notes are on the crystal's structure and ground state.", "The gap in r²SCAN+rVV10 is typically 20 to 30% too narrow, by our tests."], "values": {"infrared_active_lines": 2, "strongest_line_cm-1": 302, "its_intensity_km_per_mol": 476, "total_intensity_km_per_mol": 752, "highest_polar_longitudinal_frequency_cm-1": 343, "lines": [{"frequency_cm-1": 52, "symmetry": "E2", "relative_intensity": null, "raman_active": true, "kinetic_energy": "In 82%, P 18%"}, {"frequency_cm-1": 165, "symmetry": "B1", "relative_intensity": null, "raman_active": false, "kinetic_energy": "In 98%"}, {"frequency_cm-1": 298, "symmetry": "A1 (∥ c)", "relative_intensity": 58, "raman_active": true, "kinetic_energy": "P 79%, In 21%", "motion": "stretches In–P"}, {"frequency_cm-1": 302, "symmetry": "E1 (⊥ c)", "relative_intensity": 100, "raman_active": true, "kinetic_energy": "P 79%, In 21%", "motion": "stretches In–P"}, {"frequency_cm-1": 302, "symmetry": "E2", "relative_intensity": null, "raman_active": true, "kinetic_energy": "P 82%, In 18%", "motion": "stretches In–P"}, {"frequency_cm-1": 337, "symmetry": "B1", "relative_intensity": null, "raman_active": false, "kinetic_energy": "P 98%", "motion": "stretches In–P"}]}, "measured": ["Measured on InP (F-43m): zone-centre LO phonon 344 cm⁻¹ (298 K).", "Measured on InP (phase not stated): zone-centre LO phonon 43 meV (6 K, photoluminescence phonon replicas).", "Measured on InP (zincblende, F-43m): zone-centre LO phonon 345 cm⁻¹."], "structure": {"cell": {"a": 4.154, "c": 6.821}, "sites": [["In", "2b", "1/3", "2/3", 0], ["P", "2b", "1/3", "2/3", 0.3744]], "relaxed_in": "r²SCAN+rVV10", "starting_structure": "a calculated one from the Open Quantum Materials Database"}, "ground_state": {"method": "r²SCAN+rVV10", "program": "dft", "energy_above_hull_meV_per_atom": 0, "magnetic_order": "none"}, "notes_on_the_results": {"notes": ["The Born charges, as means over directions and each element's atoms, are 2.50 for In and −2.50 for P."]}, "run_times": {"this_property": ["r²SCAN+rVV10 finite-difference Γ-point phonons with their ground state (4 atoms, 320 k-points): 39 s on 16 vCPUs (AMD EPYC).", "r²SCAN DFPT permittivity and Born charges with their ground state (4 atoms, 320 k-points, 2,560-point k-mesh for the field's response in a reduced basis): 1.7 min on 4 vCPUs (AMD EPYC).", "Together these used 17 vCPU-minutes."]}}